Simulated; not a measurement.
{"formula": "BiMgFeO5", "space_group": "P2_1/c", "property": "electric field gradients and quadrupole couplings", "method": {"name": "r²SCAN+U (U = 2.5 eV on Fe)", "program": "dft", "known_error": "In our tests on 74 crystals, none a known magnet or with a U, 83 quadrupole couplings lay typically 10% from the measured ones, but small ones can be far off, and in four salts with nearly degenerate d orbitals Fe's Mössbauer splittings were mostly 1.6 to 3 times too large."}, "notes": ["The gradients are for atoms at rest. Vzz is the tensor's principal value of largest size. A coupling is the size of eQVzz/h, for the isotope's tabulated quadrupole moment Q (Stone, IAEA, INDC(NDS)-0833, 2021, and for Bi arXiv:2503.19488). A site's number counts its element's sites in the structure's order. The gradients are calculated with harder PAW data than usual, which can change the gradients at elements other than Bi by about a tenth.", "Spin–orbit coupling is left out, which can move the gradients at and beside Bi. In our tests it moved some heavy elements' by next to nothing, and Bi's in Bi₂Se₃ by over half.", "The gradients are those of the magnetic state, whose order, uneven filling of the orbitals or slight distortion can give a site a gradient or an asymmetry that the structure's symmetry forbids. Where it makes a site's atoms differ, the largest is given. An NQR line leaves out the hyperfine field of that order, which would split it.", "The remaining notes are on the crystal's structure and ground state.", "In our tests on oxides, the gap in r²SCAN with a U missed measured ones by 0.5 eV on average, and was about as often too wide as too narrow.", "r²SCAN+U can choose the wrong magnetic order, or give one to a crystal that really has none."], "structure": {"cell": {"a": 5.295, "b": 10.345, "c": 8.34, "beta": 110.42}, "sites": [["Bi", "4e", 0.0363, 0.1032, 0.158], ["Mg", "4e", 0.462, 0.0892, 0.8337], ["Fe", "4e", 0.1398, 0.6155, 0.9469], ["O", "4e", 0.1503, 0.5458, 0.1634], ["O", "4e", 0.1858, 0.2121, 0.6947], ["O", "4e", 0.24, 0.0433, 0.99], ["O", "4e", 0.2869, 0.7153, 0.5016], ["O", "4e", 0.3174, 0.5288, 0.8139]], "relaxed_in": "r²SCAN+U (U = 2.5 eV on Fe)", "starting_structure": "a calculated one from the Materials Project"}, "values": {"sites": {"Bi": {"Vzz_1e21_V_per_m2": -20.2, "asymmetry": 0.73, "Vzz_axis": "at 39° to its shortest bond (to O)", "isotope": "209Bi", "quadrupole_coupling_size_MHz": 206, "highest_NQR_line_MHz": 32.9}, "Mg": {"Vzz_1e21_V_per_m2": 0.99, "asymmetry": 0.67, "isotope": "25Mg", "quadrupole_coupling_size_MHz": 4.76, "highest_NQR_line_MHz": 1.33}, "Fe": {"Vzz_1e21_V_per_m2": 6.03, "asymmetry": 0.54}, "O1": {"Vzz_1e21_V_per_m2": 7.61, "asymmetry": 0.32, "isotope": "17O", "quadrupole_coupling_size_MHz": 4.71, "highest_NQR_line_MHz": 1.39}, "O2": {"Vzz_1e21_V_per_m2": 11.2, "asymmetry": 0.4, "isotope": "17O", "quadrupole_coupling_size_MHz": 6.95, "highest_NQR_line_MHz": 2.03}, "O3": {"Vzz_1e21_V_per_m2": -8.56, "asymmetry": 0.62, "isotope": "17O", "quadrupole_coupling_size_MHz": 5.3, "highest_NQR_line_MHz": 1.49}, "O4": {"Vzz_1e21_V_per_m2": 8.46, "asymmetry": 0.51, "isotope": "17O", "quadrupole_coupling_size_MHz": 5.24, "highest_NQR_line_MHz": 1.5}, "O5": {"Vzz_1e21_V_per_m2": 9.79, "asymmetry": 0.43, "isotope": "17O", "quadrupole_coupling_size_MHz": 6.06, "highest_NQR_line_MHz": 1.76}}}, "ground_state": {"method": "r²SCAN+U", "program": "dft", "energy_above_hull_meV_per_atom": 92, "magnetic_order": "antiferromagnetic"}, "notes_on_the_results": {"notes": ["By Löwdin's projections, Bi's p orbital along the axis of Vzz holds 0.57 electrons, and the two across it 0.56 each on average. These counts move charge from anions to cations, so they compare only between sites with like neighbours, and to about 0.03 electron. In our tests an imbalance of under 0.2 electron followed the gradient poorly."]}, "run_times": {"this_property": ["r²SCAN+U single point with electric field gradients (64 atoms, 48 k-points, spin-polarised, 800 eV cutoff): 2.1 min on 32 vCPUs (AMD EPYC).", "r²SCAN+U single point (64 atoms, 48 k-points, spin-polarised): 1.9 min on 16 vCPUs (AMD EPYC).", "Together these used 97 vCPU-minutes."]}}